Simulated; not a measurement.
{"formula": "AgCo2F12", "space_group": "P-1", "property": "effective masses", "method": {"name": "r²SCAN+U+rVV10 without spin–orbit coupling or phonons, as the bare bands' conductivity masses, averaged over each edge's carriers at 300 K", "program": "The DFT code and BoltzTraP2 26.3.1"}, "notes": ["A carrier's mass is the harmonic mean over directions.", "The distance to the next band is the least at one k-point, among the states within 0.1 eV of the edge.", "A density-of-states mass is that of one band with both spins which would hold as many carriers.", "The moments are held in their order, which a real crystal may have lost at 300 K. Another order, even of nearly the same energy, can halve or double a heavy mass.", "These masses can depend strongly on the U, and with the same U two codes differed by a quarter in one of our tests. Real carriers in such a crystal may hop as small polarons, which are left out.", "Coordinates of k are in the reciprocal axes of the conventional cell.", "The remaining notes are on the crystal's structure and ground state.", "r²SCAN+U+rVV10 can choose the wrong magnetic order, or give one to a crystal that really has none."], "caution": "Some of these results are doubtful; see the notes after them.", "structure": {"cell": {"a": 4.77, "b": 5.219, "c": 8.527, "alpha": 75.63, "beta": 89.27, "gamma": 62.56}, "sites": [["Ag", "1a", 0, 0, 0], ["Co", "2i", 0.2184, 0.5237, 0.7142], ["F", "2i", 0.1845, 0.2503, 0.2796], ["F", "2i", 0.1989, 0.2536, 0.9435], ["F", "2i", 0.1975, 0.261, 0.6302], ["F", "2i", 0.28, 0.741, 0.8748], ["F", "2i", 0.2974, 0.7469, 0.5526], ["F", "2i", 0.3514, 0.7173, 0.2037]], "relaxed_in": "r²SCAN+U+rVV10 (U = 2.3 eV on Co)", "starting_structure": "a guess, made by putting other elements into another crystal's structure, and relaxing or resizing it with learned potentials"}, "values": {"electron_mass_mₑ": 3.9, "electron_masses_by_direction_mₑ": {"at 9° from [1−10]": 1.7, "at 4° from [110]": 7.7, "at 3° from the normal to the ab plane": 21}, "electron_mass_within_layers_mₑ": 2.8, "electron_density_of_states_mass_mₑ": 2.9, "effective_density_of_conduction_states_at_300_K_per_cm3": 1.3e+20, "conduction_bottom_at": "zone-boundary point k = (0.5, 0, −0.5)", "distance_to_the_next_conduction_band_of_its_spin_eV": 0.56, "distance_to_the_conduction_bottom_of_the_other_spin_eV": 0.17, "hole_mass_mₑ": 8.3, "hole_masses_by_direction_mₑ": {"at 9° from the normal to the bc plane": 4.2, "at 24° from [01−1]": 13, "at 10° from [011]": 23}, "hole_mass_within_layers_mₑ": 6.9, "hole_density_of_states_mass_mₑ": 7.2, "effective_density_of_valence_states_at_300_K_per_cm3": 4.8e+20, "valence_top_at": "zone-boundary point k = (0.5, 0, −0.5)", "distance_to_the_next_valence_band_of_its_spin_eV": 0.18, "distance_to_the_valence_top_of_the_other_spin_eV": 0.06}, "ground_state": {"method": "r²SCAN+U+rVV10", "program": "dft", "energy_above_hull_meV_per_atom": 49, "magnetic_order": "ferrimagnetic", "kind_of_order_is_decided_in_this_method": false}, "notes_on_the_results": {"notes": ["The gap of these bands, 0.78 eV, is well under HSE06's, 1.84, but HSE06 can overstate the gaps of such compounds, so either may be the nearer.", "The remaining notes are on the crystal's structure and ground state.", "The magnetic order is undecided, since the lowest states are too close to rank with confidence.", "The gap depends on the order: in r²SCAN+U+rVV10 and on the same k-points, another state, with opposed spins and no net moment, has a gap that is 0.07 eV wider.", "The crystal has moments on Ag, which has no U, and in our tests on such compounds the gap in r²SCAN+U+rVV10 was typically a third of HSE06's."], "on_the_method": {"known_error": "We have no test on magnets or on bands as narrow as its electrons' and holes', whose masses depend strongly on the functional and the U, and whose real carriers often hop as small polarons."}}, "run_times": {"this_property": ["r²SCAN+U+rVV10 single point with band energies, 4 runs (15 atoms, 224 k-points, spin-polarised): from 30 s (bands at 291 k-points) to 47 s (bands at 320 k-points) on 16 vCPUs, summing to 2.6 min.", "BoltzTraP2, band interpolation and Boltzmann transport (15 atoms, 11 bands, 425 irreducible k-points): 7 s on 4 vCPUs (AMD EPYC).", "Together these used 43 vCPU-minutes."]}}